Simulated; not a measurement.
{"formula": "MgGa2S4", "space_group": "C2/c", "property": "relaxed structure and ground state", "method": {"name": "PBE", "program": "dft", "in_general": "The crystal is relaxed with density functional theory in a plane-wave PAW code, using PBE, a GGA functional, with spin. DFT starts from a learned potential's guess (PET-MAD or PET-OMat) where that lies near the starting structure, and from the starting structure too where the guess goes far. A few collinear magnetic orders are tried wherever a moment survives, and the relaxation keeps the starting symmetry unless such an order lowers it. All this is at 0 K, for perfectly ordered crystals, without zero-point energy, spin–orbit coupling, a Hubbard U or long-range dispersion forces."}, "structure": {"cell": {"a": 13.042, "b": 22.859, "c": 6.467, "beta": 108.34}, "sites": [["Mg", "4e", 0, 0.0444, 0.25], ["Mg", "4e", 0, 0.22, 0.25], ["Mg", "4e", 0, 0.8695, 0.25], ["Ga", "8f", 0.1871, 0.2996, 0.8547], ["Ga", "8f", 0.2138, 0.3745, 0.386], ["Ga", "8f", 0.2188, 0.4596, 0.8878], ["S", "8f", 0.1032, 0.0443, 0.9774], ["S", "8f", 0.1054, 0.1334, 0.4781], ["S", "8f", 0.1162, 0.3038, 0.4897], ["S", "8f", 0.128, 0.2176, 0.9968], ["S", "8f", 0.1328, 0.3824, 0.0054], ["S", "8f", 0.1424, 0.4594, 0.5051]], "relaxed_in": "PBE", "starting_structure": "a calculated one from the Materials Project", "before_relaxation": {"space_group": "C2/c", "cell": {"a": 12.826, "b": 22.622, "c": 6.414, "beta": 108.61}, "sites": [["Mg", "4e", 0, 0.0444, 0.25], ["Mg", "4e", 0, 0.2186, 0.25], ["Mg", "4e", 0, 0.8706, 0.25], ["Ga", "8f", 0.1857, 0.2995, 0.855], ["Ga", "8f", 0.2096, 0.3751, 0.3837], ["Ga", "8f", 0.2137, 0.4597, 0.8844], ["S", "8f", 0.1067, 0.0437, 0.9813], ["S", "8f", 0.1083, 0.1322, 0.481], ["S", "8f", 0.1168, 0.3023, 0.4896], ["S", "8f", 0.1277, 0.2167, 0.9953], ["S", "8f", 0.1288, 0.3819, 0.0024], ["S", "8f", 0.1364, 0.4594, 0.5014]]}}, "values": {"volume_Å3_per_atom": 21.79, "density_g_per_cm3": 3.18, "formation_energy_eV_per_atom": -0.912, "band_gap_eV": 1.97, "least_direct_gap_eV": 1.97, "magnetic_order": "none"}, "notes_on_the_results": {"notes": ["Relaxed MgGa₂S₄: space group C2/c, 42 atoms in the primitive cell, 21.79 Å³ per atom, 3.18 g/cm³", "Neighbours: Mg1 has 6 S (2 at 2.53, 2 at 2.62 and 2 at 2.63 Å) [MgS₆ octahedron, angles 78 to 101°]. Mg2 and Mg3 have 6 S at 2.55 to 2.76 Å [MgS₆ octahedron, angles 80 to 97°]. Ga1, Ga2 and Ga3 have 4 S at 2.21 to 2.38 Å [GaS₄ tetrahedron, angles 97 to 119°]. S1 and S2 have 1 Ga at 2.21 to 2.25 Å and 3 Mg at 2.53 to 2.63 Å. S3 has 2 Ga at 2.25 and 2.29 Å (105° apart) and 1 Mg at 2.63 Å. S4 has 2 Ga at 2.32 and 2.33 Å (83° apart) and 2 Mg at 2.68 and 2.76 Å. S5 and S6 have 3 Ga at 2.34 to 2.38 Å. The shortest Ga–Ga distance is 3.07 Å and Mg–Mg 3.79 Å.", "Formation energy: −0.912 eV per atom, from hcp Mg (space group P6_3/mmc), α-Ga (space group Cmce) and orthorhombic S₈ (space group Fddd).", "Magnetism: no moments survive from a start with parallel spins.", "Band gap (PBE): 1.97 eV, direct, at Γ."]}, "run_times": {"this_calculation": ["The learned potential PET-MAD, first guess at the structure, which DFT may not use (42 atoms): 14 s on 4 vCPUs (AMD EPYC).", "PBE single point, 2 runs (42 atoms): 11 s (12 k-points, spin-polarised) and 15 s (45 k-points) on 16 vCPUs (AMD EPYC).", "PBE relaxation (42 atoms, 12 k-points, 8 steps): 47 s on 16 vCPUs (AMD EPYC).", "PBE single point with band energies, 2 runs (42 atoms, 12 k-points): 9 s (bands at 6 k-points) and 26 s (bands at 58 k-points) on 16 vCPUs (AMD EPYC).", "Together these used 30 vCPU-minutes."]}}